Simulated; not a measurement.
{"formula": "In2WO6", "space_group": "P4_2/mnm", "property": "refractive index and optical absorption", "method": {"name": "r²SCAN by independent particles, moved to HSE06's gap, without excitons, local fields, phonons or spin–orbit coupling", "program": "dft", "known_error": "In our tests on 54 crystals with direct gaps over 1.2 eV, it missed the refractive index measured below the gap by 3% on average, while Abbe numbers were about a quarter too high, and absorption near the edge was often only half the measured."}, "notes": ["If p, d or f levels of W form a band edge, spin–orbit coupling mixes them, which can brighten a weak or forbidden transition, though not one that parity forbids, and can shrink the spread between polarisations.", "The onsets share the error of HSE06's gap. In our tests on 25 oxides of early transition metals to which it gave 2 to 4 eV, HSE06 missed the measured gap, mostly an edge of absorption, by 0.4 eV on average, and was usually too wide.", "The remaining notes are on the crystal's structure and ground state.", "The gap in r²SCAN is typically 20 to 30% too narrow, by our tests."], "values": {"refractive_index_at_long_wavelengths": 2.18, "electronic_permittivity": 4.74, "refractive_index_at_589_nm": 2.26, "refractive_index_at_589_nm_by_polarisation": {"across c": 2.22, "along c": 2.33}, "birefringence_at_long_wavelengths": 0.104, "birefringence_at_589_nm": 0.107, "abbe_number": 20, "onset_of_direct_absorption_at_1_per_μm_eV": 3.8, "onset_above_band_gap_eV": 0.73, "onset_of_direct_absorption_at_10_per_μm_eV": 4.33, "direct_absorption_at_589_nm_per_μm": 0, "efficiency_of_an_ideal_solar_cell_0.5_μm_thick_by_direct_absorption_percent": 0.4}, "structure": {"cell": {"a": 4.817, "c": 9.561}, "sites": [["In", "4e", 0, 0, 0.3355], ["W", "2a", 0, 0, 0], ["O", "4f", 0.2829, 0.2829, 0], ["O", "8j", 0.3117, 0.3117, 0.3504]], "relaxed_in": "r²SCAN", "starting_structure": "a calculated one from the Alexandria database"}, "ground_state": {"method": "r²SCAN", "program": "dft", "energy_above_hull_meV_per_atom": 23, "magnetic_order": "none"}, "notes_on_the_results": {"notes": ["Every transition is moved up by 1.03 eV, which makes the least direct gap 3.07 eV, as in HSE06. That is also its band gap.", "The transition across r²SCAN's least direct gap, at Γ, is forbidden or nearly so: its Kane energy 2|p|²/m is under 0.01 eV. The first transition at that point whose mean Kane energy is 1 eV or more lies 2.26 eV higher.", "Direct absorption that is under 1 per μm, but can still matter in a thick piece, begins at the least direct gap of 3.07 eV.", "Some polarisation reaches 1 per μm at 3.75 eV, and at 4.19 eV all of them do, a spread of 0.43 eV. By axis, it is first reached at 3.75 eV across c and 4.19 eV along c.", "Up to 10 eV, the mean ε₂, smoothed, has a peak of 12 at 5.6 eV.", "Sunlight (AM1.5G) offers 1.5 mA/cm² above the band gap of 3.07 eV, of which a film 500 nm thick on a mirror, with no reflection at its front, absorbs 0.2. With only the radiative loss of a perfect absorber with that gap, a film's efficiency would be 0.4%.", "The remaining notes are on the crystal's structure and ground state.", "The crystal lies 23 meV per atom above another structure of this formula, one built by analogy with a form of Fe₂WO₆, in space group Pbcn."]}, "run_times": {"this_property": ["HSE06 single point with band energies (18 atoms, 75 k-points, bands at 1 k-point): 30 s on 16 vCPUs (AMD EPYC).", "r²SCAN single point with independent-particle optics, 2 runs (18 atoms, 64 k-points): 11 s (1 k-point for the optics, 36 empty bands) and 2.4 min (60 empty bands) on 4 vCPUs (AMD EPYC).", "Together these used 18 vCPU-minutes."]}}